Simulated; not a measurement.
{"formula": "Tl2U3NpO12", "space_group": "R-3m", "property": "Mössbauer parameters", "of": {"nucleus": "237Np"}, "method": {"name": "r²SCAN", "program": "dft", "known_error": "In our tests its isomer shifts missed 6 measured ones by 6 mm/s on average, of a range of 92."}, "notes": ["The parameters are for atoms at rest. They are calculated with harder PAW data than usual. Velocities are for the γ ray of 59.54 keV. They are calculated without the U, on the structure and in the magnetic order that r²SCAN+U gave. The coupling is eQVzz, for the ground level's tabulated quadrupole moment Q of +3886 mb (Stone, IAEA, INDC(NDS)-0833, 2021).", "The isomer shift is against NpAl₂, from the density at the nucleus by a straight line that is fitted to the measured shifts of 6 sites. So few sites, of which only one is in a metal, make the known error itself unsure. The one of Np(VI) was missed by 16 mm/s when it was left out of the fit. We haven't compared this nucleus's calculated couplings with measured ones.", "Spin–orbit coupling is left out, which can move the gradients at and beside Tl, U and Np. In our tests it moved some heavy elements' by next to nothing, and Bi's in Bi₂Se₃ by over half.", "The gradients are those of the magnetic state, whose order, uneven filling of the orbitals or slight distortion can give a site a gradient or an asymmetry that the structure's symmetry forbids.", "The remaining notes are on the crystal's structure and ground state.", "The ground state's moments on neptunium are the spins alone, without the orbital moments that spin–orbit coupling brings. The real moments on neptunium, and their order, may be quite different, or they may vanish.", "In our tests on UO₂, CeO₂ and CeF₃, the gap in r²SCAN+U was about 1 to 3 eV too narrow (against the measured gaps in Chen and Kaltsoyannis, J. Phys. Chem. C 126, 11426, 2022; Lukens et al., Chemical Science, 2023; and Itoh et al., Journal of Luminescence, 2009).", "With spin–orbit coupling a gap in r²SCAN+U is usually too narrow, so it needn't be nearer the real one than the gap without.", "r²SCAN+U can choose the wrong magnetic order, or give one to a crystal that really has none."], "caution": "The crystal's structure or ground state is in some doubt; see the notes after the results.", "values": {"sites": {"Np": {"isomer_shift_mm_per_s": -10, "quadrupole_coupling_mm_per_s": null}}}, "structure": {"cell": {"a": 8.045, "c": 19.369}, "sites": [["Tl", "6c", 0, 0, 0.3173], ["U", "9d", 0.5, 0, 0.5], ["Np", "3a", 0, 0, 0], ["O", "18h", 0.1188, 0.8812, 0.1896], ["O", "18h", 0.1317, 0.8683, 0.934]], "relaxed_in": "r²SCAN+U (U = 1 eV on uranium and 1 eV on Np)", "starting_structure": "a calculated one from the Alexandria database"}, "ground_state": {"method": "r²SCAN+U", "program": "dft", "energy_above_hull_meV_per_atom": 65, "magnetic_order": "ferromagnetic", "kind_of_order_is_decided_in_this_method": false}, "notes_on_the_results": {"notes": ["At Np the calculation gives a quadrupole coupling eQVzz of +5.78 mm/s, from Vzz = +2.95 along c and η = 0, with Vzz in 10²¹ V/m².", "No quadrupole coupling is given as a value, since the f shell may be partly filled, and this calculation can't be relied on for which of its orbitals are filled.", "No hyperfine field is given, since at Np it usually comes mostly from the 5f electrons' orbital moment, which needs spin–orbit coupling.", "The remaining notes are on the crystal's structure and ground state.", "The magnetic order is undecided, since the lowest states are too close to rank with confidence. The spins lie 8.0 Å or more apart and hardly couple, so they would be paramagnetic at all but the lowest temperatures.", "The electrons with a U may settle in several states, and this is the lowest that a search found in this cell."]}, "run_times": {"this_property": ["r²SCAN single point (18 atoms, 3×3×3 k-mesh, spin-polarised): 63 s on 4 vCPUs (Intel Xeon).", "r²SCAN single point (18 atoms, 5×5×5 k-mesh, spin-polarised): 35 s on 16 vCPUs (Intel Xeon).", "r²SCAN single point with electric field gradients (18 atoms, 5×5×5 k-mesh, spin-polarised, 800 eV cutoff): 63 s on 16 vCPUs (Intel Xeon).", "Together these used 30 vCPU-minutes."]}}